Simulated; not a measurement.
{"formula": "Y2CuGe2O8", "space_group": "Cm", "property": "relaxed structure and formation energy", "method": {"name": "r²SCAN", "program": "dft", "known_error": "On oxides and halides in our tests, it missed measured formation enthalpies by 0.07 eV per atom and volumes by 1% on average. Its competing phases and elements may have used one too. Put on one zero, their energies agreed within 0.13 meV per atom in nine of ten, but about one magnetic run in fifty ended in another state."}, "notes": ["A learned potential took the relaxation's first steps, and DFT finished it. No distortion of lower symmetry was looked for, except any that an order of spins or orbitals brings, so the crystal may be unstable against one.", "The hull is built from a list of measured and predicted phases of these elements, in the same method. Most of those were relaxed by a learned potential and then loosely by DFT, which in a few left the potential's cell as it was.", "In our tests the cohesive energies of 22 transition metals missed by 0.4 eV per atom on average, and a compound carries its elements' errors in proportion.", "A label such as Y1 counts that element's sites, in the structure's order.", "Our list of phases has no other structure of this formula, so none was compared.", "Its gap is called direct or indirect in the zone of the magnetic cell, which is twice as large as the crystal's primitive cell and folds its bands.", "r²SCAN can choose the wrong magnetic order, or give one to a crystal that really has none."], "caution": "Some of these results are doubtful; see the notes after them.", "structure": {"cell": {"a": 9.492, "b": 14.992, "c": 5.098, "beta": 121.46}, "sites": [["Y", "4b", 0, 0.1195, 0], ["Y", "4b", 0.002, 0.3798, 0.4851], ["Cu", "4b", 0.2073, 0.2929, 0.1825], ["Ge", "2a", 0.2443, 0, 0.7827], ["Ge", "2a", 0.7389, 0, 0.1855], ["Ge", "4b", 0.2571, 0.2108, 0.7285], ["O", "2a", 0.0705, 0, 0.8203], ["O", "2a", 0.4139, 0, 0.1601], ["O", "2a", 0.5747, 0, 0.7974], ["O", "2a", 0.9156, 0, 0.1536], ["O", "4b", 0.0846, 0.2412, 0.3608], ["O", "4b", 0.2318, 0.406, 0.3882], ["O", "4b", 0.2433, 0.0925, 0.5622], ["O", "4b", 0.2478, 0.1699, 0.0504], ["O", "4b", 0.2541, 0.3282, 0.8822], ["O", "4b", 0.4408, 0.234, 0.7353]], "relaxed_in": "r²SCAN", "before_relaxation": {"source": "a guess, made by putting other elements into another crystal's structure, and relaxing or resizing it with learned potentials", "space_group": "Cm", "cell": {"a": 9.501, "b": 14.954, "c": 5.09, "beta": 121.12}, "sites": [["Y", "4b", 0, 0.12, 0], ["Y", "4b", 0.0004, 0.3796, 0.491], ["Cu", "4b", 0.2081, 0.2932, 0.1908], ["Ge", "2a", 0.2467, 0, 0.7871], ["Ge", "2a", 0.7406, 0, 0.1902], ["Ge", "4b", 0.2564, 0.2113, 0.7307], ["O", "2a", 0.0718, 0, 0.8211], ["O", "2a", 0.4142, 0, 0.1646], ["O", "2a", 0.5759, 0, 0.8041], ["O", "2a", 0.9168, 0, 0.1563], ["O", "4b", 0.0827, 0.2408, 0.3656], ["O", "4b", 0.2335, 0.4061, 0.3952], ["O", "4b", 0.2471, 0.0926, 0.5659], ["O", "4b", 0.2484, 0.1695, 0.0534], ["O", "4b", 0.2528, 0.3288, 0.8863], ["O", "4b", 0.4389, 0.2359, 0.7365]]}}, "values": {"formation_energy_eV_per_atom": -2.524, "energy_above_hull_meV_per_atom": 9, "cohesive_energy_eV_per_atom": 5.8, "band_gap_eV": 1.7, "gap_is_direct": false, "least_direct_gap_eV": 1.71, "density_g_per_cm3": 5.52, "volume_Å3_per_atom": 11.9, "magnetic_order": "antiferromagnetic", "kind_of_order_is_decided_in_this_method": true, "net_moment_μB_per_formula_unit": 0.0, "dimensions_of_bonding": 3, "is_polar": true, "nearest_neighbours_Å": {"Ge–O": 1.75, "Cu–O": 1.88, "Y–O": 2.23}, "neighbours": {"Y1 and Y2": "8 O at 2.23 to 2.84 Å", "Cu": "6 O (4 at 1.88 to 2.07 and 2 at 2.40 to 2.67 Å)", "Ge1 and Ge2": "4 O at 1.75 to 1.78 Å [GeO₄ tetrahedron, angles 102 to 113°]", "Ge3": "5 O at 1.76 to 1.94 Å [GeO₅ trigonal bipyramid]", "O1, O2, O3 and O4": "1 Ge at 1.75 to 1.77 Å and 2 Y at 2.26 to 2.29 Å", "O5, O8 and O9": "1 Ge at 1.79 to 1.93 Å, 1 Cu at 1.88 to 2.07 Å (Ge–O–Cu 96 to 98°) and 2 Y at 2.23 to 2.42 Å", "O6": "1 Ge at 1.77 Å, 1 Cu at 1.94 Å (Ge–O–Cu 114°) and 2 Y at 2.51 and 2.84 Å", "O7": "2 Ge at 1.78 and 1.94 Å (117° apart) and 2 Y at 2.61 and 2.71 Å", "O10": "1 Ge at 1.76 Å, 2 Y at 2.38 and 2.48 Å and 2 Cu at 2.40 and 2.67 Å"}, "shortest_distances_of_other_pairs_Å": {"Cu–Ge": 2.85, "Y–Cu": 3.1, "Ge–Ge": 3.18, "Y–Ge": 3.22, "Y–Y": 3.58}, "lowest_mixture_of_other_formulas": [{"formula": "Y2Ge2O7", "space_group": "Fd-3m", "share_of_atoms": 0.846, "formation_energy_eV_per_atom": -2.854, "structure_is_from": "the Materials Project"}, {"formula": "CuO", "space_group": "C2/c", "share_of_atoms": 0.154, "formation_energy_eV_per_atom": -0.771, "structure_is_from": "the Materials Project"}], "energy_above_that_mixture_meV_per_atom": 9}, "notes_on_the_results": {"notes": ["Through its 8 O, Y1 shares a face with 1 Cu, edges with 3 Y, 1 Cu and 2 Ge, and corners with 2 Y, 1 Cu and 5 Ge. Through its 8 O, Y2 shares edges with 3 Y, 3 Cu and 2 Ge, and corners with 2 Y and 5 Ge. Through its 6 O, Cu shares a face with 1 Y, edges with 4 Y and 2 Ge, and corners with 1 Y, 2 Cu (Cu–O–Cu 161°) and 2 Ge. Through its 4 O, Ge1 shares corners with 8 Y and 2 Ge (Ge–O–Ge 117°). Through its 4 O, Ge2 shares corners with 8 Y and 2 Cu. Through its 5 O, Ge3 shares edges with 4 Y and 2 Cu, and corners with 2 Y, 1 Cu and 1 Ge (Ge–O–Ge 117°).", "The formation energy is relative to hcp Y (ferromagnetic in r²SCAN, unlike the real metal; the moments lower that metal by about 40 meV per Y atom), fcc Cu, diamond Ge and O₂ molecules.", "The relaxed crystal is itself among the listed phases, one built by analogy with a form of Gd₂CuGe₂O₈.", "Without a U, the gap in r²SCAN of a compound with moments on an open d shell can be several times too narrow."]}, "run_times": {"relaxation_and_ground_state": ["The learned potential PET-MAD, first guess at the structure, which DFT may not use (26 atoms): 13 s on 4 vCPUs (Intel Xeon).", "r²SCAN single point, 16 runs (spin-polarised): from 14 s (26 atoms, 24 k-points, light settings) to 91 s (52 atoms, 64 k-points) on 16 vCPUs (AMD EPYC), summing to 7.4 min.", "r²SCAN single point, 4 runs (26 atoms, 24 k-points, light settings): from 27 s to 43 s (spin-polarised) on 4 vCPUs (AMD EPYC), summing to 2.5 min.", "r²SCAN relaxation (26 atoms, 45 k-points, spin-polarised, 6 steps): 49 s on 16 vCPUs (AMD EPYC).", "r²SCAN single point with band energies, 2 runs (52 atoms, 64 k-points, spin-polarised): 88 s (bands at 16 k-points) and 3.1 min (bands at 57 k-points) on 16 vCPUs (AMD EPYC).", "Together these used 3.6 vCPU-hours."]}}